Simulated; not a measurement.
{"formula": "Zr5BSb3", "space_group": "P6_3/mcm", "property": "optical response and colour of a metal", "method": {"name": "r²SCAN", "program": "dft", "known_error": "In our tests on 21 metals, its reflectance near 633 nm missed the measured one by 4 percentage points in the median, but by 19 to 28 in copper, TiN and AuAl₂, and in an earlier test by 38 in VN."}, "notes": ["The spectrum is that of independent particles, without local fields or spin–orbit coupling. The free electrons' damping isn't calculated, but taken as 0.1 eV. The transitions between bands are smeared by 0.1 eV, and their lifetimes, which would smooth peaks and dips, are left out.", "A reflectance is a flat surface's at normal incidence, and the colour is that of its mirror reflection in daylight. They and ε are means over polarisations. The film is free-standing and has that mean ε, and the sunlight is AM1.5G. The sphere is far smaller than the wavelength, and a value for a range is a mean over photon energy.", "The lowest plasmon is taken as the first energy at which ε₁ rises through zero with an ε₂ under 2, or under 5 if that zero is sharp. The strongest peak of energy loss can lie far higher. Over 8 eV ε₁ often grazes zero, so the plasmon can be many eV wide, and another zero could have counted. Its energy hasn't been tested against measurement."], "structure": {"cell": {"a": 8.492, "c": 5.789}, "sites": [["Zr", "4d", "1/3", "2/3", 0], ["Zr", "6g", 0.2334, 0, 0.25], ["B", "2b", 0, 0, 0], ["Sb", "6g", 0.601, 0, 0.25]], "relaxed_in": "r²SCAN", "starting_structure": "a calculated one from the Open Quantum Materials Database"}, "values": {"unscreened_plasma_energy_of_free_electrons_eV": 2.43, "least_unscreened_plasma_energy_over_polarisations_eV": 2.24, "polarisation_of_plasmon_and_onset": "along c", "lowest_plasmon_eV": 17.53, "interband_onset_eV": null, "reflectance_percent": {"450 nm": 48, "550 nm": 51, "633 nm": 53, "650 nm": 54}, "permittivity_at_633_nm": {"ε1": 1.8, "ε2": 21}, "interband_ε2": {"0.5 eV": 73, "0.75 eV": 49, "1 eV": 41, "1.25 eV": 27, "1.5 eV": 23, "2 eV": 20, "3 eV": 14, "5 eV": 12}, "colour_CIELAB": {"L*": 76, "a*": 0, "b*": 3, "C*": 3}, "sunlight_absorbed_by_an_opaque_piece_percent": 45, "daylight_through_a_10_nm_film_percent": 24, "width_of_hyperbolic_range_eV": 0.0, "absorption_of_a_small_sphere_in_water_um2_per_um3": {"400 to 700 nm": 14, "700 to 1350 nm": 5.1}, "mean_interband_ε2_from_800_to_2500_nm": 40}, "ground_state": {"method": "r²SCAN", "program": "dft", "energy_above_hull_meV_per_atom": 0, "magnetic_order": "none"}, "notes_on_the_results": {"notes": ["The free electrons' plasma energy is 2.43 eV (2.2 across c and 2.8 along c). The plasmon is given for light polarised along c, where the crystal conducts best. That polarisation's ε₁ first rises through zero at 0.26 eV, but with an ε₂ of 135 that is too damped to count as a plasmon. The lowest zero that is sharp, or has little loss, is the plasmon at 17.53 eV.", "For light polarised along c, the ε₂ of the transitions between bands is already over 1 at 0.3 eV, the lowest energy that is looked at, so no onset is given. A clear window, in which it stays under 1 just above the plasmon, is looked for only where the plasmon lies under 5 eV.", "At 633 nm, by axis, ε is 2.8 + 19i across c and −0.23 + 24i along c. Depending on the polarisation, it reflects 51% across c and 56% along c, a contrast of 6 points by the unrounded values.", "The absorption of a small sphere of it in water has no strong, clear peak between 0.5 and 5 eV, but rises to 39 μm² per μm³ by 5 eV. The sphere's plasmon needs ε₁ near −3.5 and a small ε₂.", "From 3.03 eV to 4.67 eV, ε₁ is negative for one polarisation and positive for another, and that is the widest of several such stretches. But to count as hyperbolic it has to be larger in size than ε₂ in both, and no such range is 0.05 eV wide. Within that stretch it comes nearest at 3.60 eV, where ε is 4.2 + 12i across c and −3.6 + 13i along c."]}, "run_times": {"this_property": ["r²SCAN single point with independent-particle optics (18 atoms, 200 k-points, 263 bands, k·p interpolation between the k-points): 3.3 min on 4 vCPUs (AMD EPYC)."]}}